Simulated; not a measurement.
{"formula": "V4Ga2N", "space_group": "I4_1/amd", "property": "magnetic ground state among collinear orders", "method": {"name": "r²SCAN", "program": "dft", "known_error": "On metals of V to Ni other than oxides and halides in our tests, it told rightly whether a magnet has a net moment or is an antiferromagnet in 82 of 96, made strong magnets' net moments 14% too large on average, and gave moments to 13 of 22 that have no magnetic order. Its competing phases and elements may have used any of our builds. Put on one zero, their energies agreed within 0.13 meV per atom in nine of ten, but about one magnetic run in fifty ended in another state."}, "notes": ["The moments are spins alone, and a site's is that within a sphere whose radius is about 0.4 of its atom's shortest bond.", "A label such as V1 counts that element's sites, in the structure's order.", "Moments that are too large can reverse the polarisation's sign, as they do in iron.", "In our tests r²SCAN made most magnetic metals' net moments too large, a few by over half. A weak moment can be several times too large, and even a large one may not be real."], "caution": "Some of these results are doubtful; see the notes after them.", "values": {"magnetic_order": "ferrimagnetic", "kind_of_order_is_decided_in_this_method": true, "net_moment_μB_per_formula_unit": 2.41, "magnetisation_T": 0.32, "site_moments_μB": {"V1": [0.87, 0.83], "V2": [0.91, -0.91]}, "spin_polarisation_at_fermi_level_percent": -15, "list_of_orders": [{"order": "the ground state's order (spins opposed in all of the V2–V2 pairs at 2.55 Å, half of the V1–V2 pairs at 2.72 Å, none of the bridged V1–V1 pairs at 3.97 Å, all of the bridged V2–V2 pairs at 3.97 Å and none of the V1–V1 pairs at 5.69 Å)", "energy_meV_per_magnetic_atom": -14.9}, {"order": "spins opposed in all of the V2–V2 pairs at 2.55 Å, all of the V1–V2 pairs at 2.72 Å, none of the bridged V1–V1 pairs at 3.97 Å, all of the bridged V2–V2 pairs at 3.97 Å and all of the V1–V1 pairs at 5.69 Å", "energy_meV_per_magnetic_atom": -8.8}, {"order": "spins opposed in all of the V2–V2 pairs at 2.55 Å, 3/4 of the V1–V2 pairs at 2.72 Å, none of the bridged V1–V1 pairs at 3.97 Å, all of the bridged V2–V2 pairs at 3.97 Å and half of the V1–V1 pairs at 5.69 Å", "energy_meV_per_magnetic_atom": -8.7}, {"order": "parallel spins (0.9 μB on only half of the V)", "energy_meV_per_magnetic_atom": 0}, {"order": "spins opposed in half of the V2–V2 pairs at 2.55 Å, half of the V1–V2 pairs at 2.72 Å, all of the bridged V1–V1 pairs at 3.97 Å, all of the bridged V2–V2 pairs at 3.97 Å and half of the V1–V1 pairs at 5.69 Å (0.2 to 0.7 μB on V)", "energy_meV_per_magnetic_atom": 3.2}]}, "structure": {"origin_choice": 2, "cell": {"a": 3.973, "c": 22.516}, "sites": [["V", "8e", 0, 0.25, 0.1207], ["V", "8e", 0, 0.25, 0.7869], ["Ga", "8e", 0, 0.25, 0.2931], ["N", "4a", 0, 0.75, 0.125]], "relaxed_in": "r²SCAN", "starting_structure": "a calculated one, made by putting other elements into a structure from the Materials Project or the Crystallography Open Database and relaxing it with the learned potential PET-OMat"}, "ground_state": {"method": "r²SCAN", "program": "dft", "energy_above_hull_meV_per_atom": 66}, "notes_on_the_results": {"notes": ["By their coarse meshes of k-points, the list's energies can be several meV off.", "The polarisation is averaged over about 0.1 eV, and is negative since it favours the minority spin.", "Spins are opposed in all of the V2–V2 pairs at 2.59 Å and in half of the V1–V2 pairs at 2.74 Å. The pairs that N bridges at over 140° are V–N–V at 3.97 Å (174 to 180°), 1/3 opposed.", "This is the lowest state found from 50 collinear starts. The list's distances and energies, per V, are from rougher runs with fewer k-points, on the structure relaxed from parallel spins. With the two compared states relaxed and with the full k-points, this state lies 22 meV per V below parallel spins. The list leaves out further states, from −4.5 up.", "In its magnetic order, a distortion shifts atoms by up to 0.05 Å, which is averaged out in the structure that is given. Before that averaging, half of V2 has 1 N at 1.95 Å and half has 1 N at 2.01 Å."]}}